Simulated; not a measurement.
{"formula": "LiGeBO4", "space_group": "I-4", "property": "Bader charges", "method": {"name": "r²SCAN, with Bader's analysis of the density", "program": "our DFT code", "known_error": "In our tests on over 100 crystals, our DFT code's and VASP's mean charges of an element differed by 0.01 e in the median, and by about 0.3 e at most, in perchlorates, where our DFT code's match a calculation with all the electrons."}, "notes": ["A Bader charge is not an oxidation state: in a salt it's usually smaller, and in an alloy it also counts how the atoms share the space.", "Our own script averages the atoms' charges, and gives any maximum of the density on a bond between two like atoms of a non-metal or metalloid to those atoms.", "The remaining notes are on the crystal's structure and ground state.", "The gap in r²SCAN is typically 20 to 30% too narrow, by our tests."], "structure": {"cell": {"a": 4.496, "c": 6.909}, "sites": [["Li", "2a", 0, 0, 0], ["Ge", "2b", 0, 0, 0.5], ["B", "2c", 0, 0.5, 0.25], ["O", "8g", 0.1706, 0.287, 0.3679]], "relaxed_in": "r²SCAN", "starting_structure": "a measured one from the Crystallography Open Database"}, "values": {"mean_charges_e": {"Li": 0.91, "Ge": 2.5, "B": 2.44, "O": -1.46}, "mean_basin_volumes_Å3": {"Li": 3.1, "Ge": 7.6, "B": 1.1, "O": 14.5}}, "ground_state": {"method": "r²SCAN", "program": "our DFT code", "energy_above_hull_meV_per_atom": 0, "magnetic_order": "none"}, "run_times": {"this_property": ["Our DFT code, r²SCAN single point with Bader charges (7 atoms, 576 k-points): 11 s on 4 vCPUs (AMD EPYC)."]}}